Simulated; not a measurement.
{"film": "amorphous InGaZnO₄ of low density (5.53 g/cm³)", "defect": "an oxygen vacancy", "method": "Plane-wave PAW DFT in VASP 6.6.1, with the potentials In_d, Ga_d_GW, Zn, O and H, at 450 eV, in a periodic amorphous cell of about 72 metal atoms, made self-consistent at the one k-point (¼, ¼, ¼). Each run begins with a rough one in PBEsol, which in a charged cell gives a BRMIX warning, as it starts from neutral atoms. Every run is a single point at a structure that r²SCAN relaxed in our DFT code, in a cell that a learned potential had quenched. A defect's structure is a minimum from a search about one site. It needn't be the lowest there, nor its charge the stable one. The cell has one defect for about 100 O, and a uniform background cancels any charge. Its O are matched to the perfect film's by the least movement, which also names any vacant site, and a distance from the defect is from the nearest of that site and its H. The O K edge is the absorption of X-rays by one O's 1s electron, in the dipole approximation, as the mean of three polarisations. The cell is made self-consistent, without spin, with a whole 1s electron or half of one taken from that O and from the cell, in the meta-GGA r²SCAN or LAK. With that density held, the empty levels are found at four special k-points. A line's energy is its level, plus the cost in total energy of the whole hole in the same functional, plus one constant for each method, which puts crystalline ZnO's highest peak at 537.6 eV, the median of seven published spectra, which span 1.1 eV. Lines are Gaussians, 1 eV wide at half height, and there are no vibrations or excitations of a second electron. Everything is for 528 to 548 eV. The edge is where the cross-section first reaches 0.25 Mb, the mean energy is weighted by it, and a peak is a maximum that stands out by 3% of the highest. An initial-state shift is the depth of r²SCAN's 1s level with no hole, less the mean in the perfect cell. For that, the levels of the half of the atoms that lie furthest from the defect are aligned with the perfect cell's. The O is the hydroxyl's, or at a vacancy the one within 4 Å whose level the vacancy changes most, up or down. It's compared with the O at the same site of the perfect film. A film's spectrum would be the mean over all its O. In, Ga and Zn count as bonded to O within 2.65, 2.35 and 2.5 Å, and to H within 2.45, 2.2 and 2.25, and H to O within 1.3.", "film's_making": "The film is modelled by 8 cubic, periodic and stoichiometric cells of 168 atoms, with no surface and no hydrogen of their own. A learned potential cooled each from a melt, at 10 K/ps from 1,900 to 700 K, in a swollen box that it then released, which left it less dense, with wider voids. r²SCAN relaxed the cells to zero pressure, though a cube keeps a shear stress of about 1 GPa, and aged them: it put a vacancy (neutral, and +2) or a proton at each O, or a hydride beside each metal atom, relaxed, undid that and relaxed again, and kept any form that was over 0.04 eV lower with no O–O or metal–metal bond. A wider search can still find lower ones. A sputtered or ALD film isn't made so, and its structure may differ.", "known_errors": "At three sites in r²SCAN with a whole hole, a 3×3×3 mesh in place of the four k-points changed the cross-section by 1% on average, and moved the edge and peaks by at most 0.1 eV, though a faint peak can come or go. No larger cell was tried, and no second code has repeated a spectrum.", "lab_check": "Six measured peaks of crystalline β-Ga₂O₃, In₂O₃ and Mg(OH)₂ were compared with our nearest ones. On the scale that we had fixed beforehand, from the highest peaks of ZnO and MgO, r²SCAN's with a whole hole were 1.0 eV off on average, or 30% of the peaks' spacing, which misses our bar of 15%. That matched different peaks of MgO, so after seeing the spectra we set the scale here on ZnO alone. On it the miss is 0.5 eV (15%) with a whole hole in either functional, which is no fresh test. Half a hole does as well on the oxides, but gives no separate first peak in the hydroxide. The heights weren't checked, and we found no measured spectrum of a film like these or of a defect.", "series": "O K edges: oxygen vacancies in amorphous InGaZnO₄ of low density (5.53 g/cm³)", "cell": {"name": "cell 2, site 81", "atoms_with_no_defect": "In24 Ga24 Zn24 O96", "side_Å": 12.94, "film's_density_g/cm³": 5.53}, "charge": "0", "metals_about_the_vacant_site_in_the_perfect_film": "In2Ga", "atoms_within_4_Å_of_the_defect_or_described_below,_by_their_numbers_in_this_cell,_xyz_in_Å": "the vacant site: 0.00 0.00 0.00; In 6: -0.30 0.63 -1.38; In 15: -1.48 -1.38 0.06; O 129: 1.65 -0.04 1.94; O 91: 1.61 -2.23 -0.53; O 136: -1.53 2.24 -0.77; Ga 35: 1.15 1.76 2.00; O 86: 1.27 1.90 -1.91; O 123: -2.64 -0.21 1.45; Ga 39: 0.90 -2.12 -2.24; O 77: -0.67 1.97 2.46; In 3: 2.94 -1.18 0.71; Zn 62: -1.55 0.13 2.89; O 122: 0.78 -0.58 -3.22; O 151: -2.24 0.24 -2.52; O 93: -0.87 -2.59 -2.00; O 163: 1.47 3.03 0.71; O 94: -0.98 -3.13 1.21; Zn 67: 0.80 -3.71 0.33; In 14: -1.88 3.21 1.07; Ga 41: -3.19 1.80 -1.46", "O": "atom 163", "is": "the most changed O within 4 Å", "neighbours_(and_how_many_O_each_metal_has)": "Ga at 1.84 Å (4 O), Ga at 1.85 Å (4 O), Zn at 2.05 Å (5 O)", "from_the_defect_Å": 3.44, "in_the_perfect_film": "Ga at 1.82 Å (4 O), Ga at 1.86 Å (5 O), Zn at 2.07 Å (5 O)", "moved_from_there_Å": 0.32, "initial-state_shift_in_r²SCAN_eV": -0.17, "of_which_the_change_from_the_perfect_film_eV": 0.33, "absorption_in_the_perfect_film": {"cross-section_in_Mb_at_every_0.5_eV_from_528_eV": {"r²SCAN, whole hole": "0.00 0.00 0.00 0.00 0.00 0.01 0.04 0.10 0.18 0.28 0.42 0.58 0.79 0.98 1.14 1.11 0.95 0.91 0.88 0.78 0.69 0.61 0.57 0.55 0.53 0.52 0.50 0.46 0.45 0.48 0.46 0.42 0.41 0.40 0.39 0.38 0.36 0.36 0.38 0.38 0.38", "r²SCAN, half a hole": "0.00 0.00 0.00 0.00 0.01 0.03 0.07 0.12 0.19 0.25 0.34 0.47 0.58 0.74 1.00 1.11 1.12 1.17 1.13 1.02 0.89 0.81 0.74 0.69 0.68 0.67 0.61 0.56 0.60 0.59 0.55 0.53 0.52 0.51 0.50 0.46 0.42 0.42 0.42 0.42 0.41", "LAK, whole hole": "0.00 0.00 0.00 0.00 0.00 0.02 0.05 0.11 0.19 0.30 0.46 0.62 0.78 0.94 1.11 1.07 0.92 0.88 0.85 0.75 0.66 0.58 0.54 0.51 0.50 0.49 0.47 0.44 0.43 0.46 0.45 0.42 0.40 0.39 0.39 0.38 0.37 0.37 0.38 0.38 0.37"}, "peaks_in_eV_(and_Mb)": {"r²SCAN, whole hole": "535.2 (1.16), 542.6 (0.48)", "r²SCAN, half a hole": "536.5 (1.17), 542.2 (0.61)", "LAK, whole hole": "535.2 (1.13), 542.6 (0.47)"}, "edge_eV": {"r²SCAN, whole hole": 532.37, "r²SCAN, half a hole": 532.47, "LAK, whole hole": 532.28}, "mean_energy_eV": {"r²SCAN, whole hole": 538.85, "r²SCAN, half a hole": 539.22, "LAK, whole hole": 538.81}}, "absorption_with_the_defect": {"cross-section_in_Mb_at_every_0.5_eV_from_528_eV": {"r²SCAN, whole hole": "0.00 0.00 0.00 0.00 0.00 0.00 0.01 0.06 0.19 0.32 0.46 0.58 0.75 1.05 1.19 1.05 0.86 0.79 0.83 0.81 0.71 0.69 0.63 0.57 0.61 0.60 0.52 0.47 0.45 0.46 0.47 0.42 0.37 0.32 0.30 0.35 0.41 0.39 0.34 0.34 0.35", "r²SCAN, half a hole": "0.00 0.00 0.00 0.00 0.00 0.01 0.04 0.11 0.22 0.31 0.37 0.45 0.61 0.86 1.07 1.03 0.92 1.00 1.12 1.01 0.90 0.87 0.75 0.72 0.78 0.75 0.69 0.62 0.59 0.61 0.58 0.54 0.45 0.39 0.40 0.47 0.46 0.41 0.39 0.38 0.38", "LAK, whole hole": "0.00 0.00 0.00 0.00 0.00 0.00 0.02 0.09 0.21 0.35 0.51 0.63 0.78 1.04 1.11 0.98 0.82 0.77 0.82 0.78 0.68 0.65 0.59 0.53 0.55 0.56 0.50 0.46 0.44 0.44 0.45 0.42 0.37 0.31 0.31 0.36 0.41 0.39 0.34 0.34 0.35"}, "peaks_in_eV_(and_Mb)": {"r²SCAN, whole hole": "534.9 (1.19), 537.2 (0.84), 540.2 (0.62), 546.1 (0.41)", "r²SCAN, half a hole": "535.1 (1.09), 537.0 (1.12), 540.1 (0.78), 545.7 (0.48)", "LAK, whole hole": "534.8 (1.12), 537.1 (0.82), 540.3 (0.56), 546.1 (0.41)"}, "edge_eV": {"r²SCAN, whole hole": 532.23, "r²SCAN, half a hole": 532.16, "LAK, whole hole": 532.16}, "mean_energy_eV": {"r²SCAN, whole hole": 538.8, "r²SCAN, half a hole": 539.17, "LAK, whole hole": 538.75}}, "change_from_the_perfect_film_eV": {"edge": {"r²SCAN, whole hole": -0.14, "r²SCAN, half a hole": -0.31, "LAK, whole hole": -0.13}, "mean energy": {"r²SCAN, whole hole": -0.05, "r²SCAN, half a hole": -0.05, "LAK, whole hole": -0.07}}, "run_times": ["r²SCAN ground state, with core levels and field gradients, in VASP, 2 runs (167 to 168 atoms): 882 to 1,280 s each on 16 vCPUs (AMD EPYC, Intel Xeon).", "r²SCAN single point with a core hole, and its absorption at that density, in VASP, 2 runs (167 to 168 atoms): 1,939 to 2,620 s each on 16 vCPUs (AMD EPYC, Intel Xeon).", "r²SCAN single point with half a core hole, and its absorption at that density, in VASP, 2 runs (167 to 168 atoms): 2,286 to 3,123 s each on 16 vCPUs (AMD EPYC).", "LAK single point with a core hole, and its absorption at that density, in VASP, 2 runs (167 to 168 atoms): 1,543 to 2,575 s each on 16 vCPUs (AMD EPYC, Intel Xeon).", "LAK ground state, with core levels and field gradients, in VASP, 2 runs (167 to 168 atoms): 638 to 743 s each on 16 vCPUs (Intel Xeon)."]}